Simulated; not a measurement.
{"formula": "GdYO2Br2", "space_group": "P4mm", "property": "altermagnetism and spin splitting", "method": {"name": "r²SCAN+rVV10", "program": "dft", "known_error": "Its classing of a given order agreed with a second analysis for all 137 antiferromagnets in our tests, so it is as sure as the calculated order and structure."}, "notes": ["In the calculated order, spins are opposed in all of the Gd–Gd pairs at 3.86 Å and in none at 5.45 Å. The real crystal's pattern can be another.", "The remaining notes are on the crystal's structure and ground state.", "The gap in r²SCAN+rVV10 is typically 20 to 30% too narrow, by our tests.", "r²SCAN+rVV10 can choose the wrong magnetic order, or give one to a crystal that really has none."], "structure": {"cell": {"a": 3.857, "c": 8.168}, "sites": [["Gd", "1a", 0, 0, 0], ["Y", "1b", 0.5, 0.5, 0.2802], ["O", "2c", 0.5, 0, 0.1438], ["Br", "1a", 0, 0, 0.479], ["Br", "1b", 0.5, 0.5, 0.804]], "relaxed_in": "r²SCAN+rVV10", "starting_structure": "a calculated one from the Open Quantum Materials Database"}, "values": {"is_altermagnet": false, "largest_spin_moment_within_a_sphere_μB": 6.84}, "ground_state": {"method": "r²SCAN+rVV10", "program": "dft", "energy_above_hull_meV_per_atom": 1, "magnetic_order": "antiferromagnetic"}, "notes_on_the_results": {"notes": ["It isn't an altermagnet, since a translation takes one spin's atoms to the other's, which makes the two spins' bands the same at every k-point. None of the orders that were searched is one."]}}